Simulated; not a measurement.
{"formula": "VRh", "space_group": "Cmmm", "property": "electric field gradients and quadrupole couplings", "method": {"name": "r²SCAN", "program": "dft", "known_error": "In our tests on 74 crystals, none a known magnet or with a U, 83 quadrupole couplings lay typically 10% from the measured ones, but small ones can be far off, and in four salts with nearly degenerate d orbitals Fe's Mössbauer splittings were mostly 1.6 to 3 times too large."}, "notes": ["The gradients are for atoms at rest. Vzz is the tensor's principal value of largest size. A coupling is the size of eQVzz/h, for the isotope's tabulated quadrupole moment Q (Stone, IAEA, INDC(NDS)-0833, 2021). A site's number counts its element's sites in the structure's order.", "The gradients are those of the magnetic state, whose order, uneven filling of the orbitals or slight distortion can give a site a gradient or an asymmetry that the structure's symmetry forbids. Where it makes a site's atoms differ, the largest is given. An NQR line leaves out the hyperfine field of that order, which would split it.", "The remaining notes are on the crystal's structure and ground state.", "A crystal with this formula and space group has been made, but this one began from another, predicted structure, and needn't have the same arrangement of atoms."], "caution": "Some of these results are doubtful; see the notes after them.", "values": {"sites": {"V1": {"Vzz_1e21_V_per_m2": 1.5, "asymmetry": 0.18, "Vzz_axis": "along c (towards a neighbouring V)", "isotope": "51V", "quadrupole_coupling_size_MHz": 1.89, "highest_NQR_line_MHz": 0.403}, "V2": {"Vzz_1e21_V_per_m2": -2.22, "asymmetry": 0.06, "Vzz_axis": "along c (towards a neighbouring V)", "isotope": "51V", "quadrupole_coupling_size_MHz": 2.79, "highest_NQR_line_MHz": 0.598}, "V3": {"Vzz_1e21_V_per_m2": 0.37, "asymmetry": 0.47, "Vzz_axis": "along a", "isotope": "51V", "quadrupole_coupling_size_MHz": 0.464, "highest_NQR_line_MHz": 0.097}, "Rh": {"Vzz_1e21_V_per_m2": 2.97, "asymmetry": 0.14}}}, "structure": {"cell": {"a": 6.927, "b": 11.267, "c": 2.781}, "sites": [["V", "2a", 0, 0, 0], ["V", "2b", 0.5, 0, 0], ["V", "4i", 0, 0.2213, 0], ["Rh", "8q", 0.2225, 0.3712, 0.5]], "relaxed_in": "r²SCAN", "starting_structure": "a guess, made by putting other elements into another crystal's structure, and relaxing or resizing it with learned potentials"}, "ground_state": {"method": "r²SCAN", "program": "dft", "energy_above_hull_meV_per_atom": 19, "magnetic_order": "antiferromagnetic"}, "notes_on_the_results": {"notes": ["At V3, a coarser mesh of k-points changes the gradient by 5%.", "At Rh, a coarser mesh of k-points may change the gradient by up to a quarter, or by 0.04 × 10²¹ V/m² where it is small.", "The remaining notes are on the crystal's structure and ground state.", "The crystal lies 19 meV per atom above another structure of this formula, one from the Materials Project in space group Cmmm too but with its atoms arranged differently.", "DFT often gives a metal weak moments that the real one lacks, so this one's may not be real."]}, "run_times": {"this_property": ["r²SCAN single point with electric field gradients, 6 runs (16 atoms, spin-polarised): from 46 s to 9.8 min (both of those: 896 k-points) on 16 vCPUs, summing to 23 min.", "r²SCAN single point (16 atoms, 390 k-points, spin-polarised): 2.8 min on 16 vCPUs (Intel Xeon).", "Together these used 6.9 vCPU-hours."]}}